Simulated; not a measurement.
{"formula": "CdBe4Te5", "space_group": "I-4m2", "property": "lattice thermal conductivity", "of": {"temperature_K": 600}, "method": {"name": "the phonons' Boltzmann equation with three-phonon, four-phonon and isotope scattering, and wave-like tunnelling between branches, on forces from r²SCAN+rVV10", "program": "The DFT code, phono3py 4.13 and FourPhonon 1.3, with our own scripts for the force constants", "known_error": "In our test of r²SCAN near 300 K on 44 crystals that are bonded in three dimensions, it lay typically 13% above single crystals' measured values and 50% above polycrystals', and one in ten was off by a factor of 2."}, "notes": ["Cd and Be are ordered here on sites with like surroundings, over which a real sample may mix them at random. The conductivity is the ordered model's. Scattering by disorder is left out, so the disordered alloy's may be several times lower, above all where it mixes unlike masses.", "The conductivity is a mean over directions, for the perfect lattice as it is at 0 K, whether or not that survives to this temperature.", "The force constants were fitted to the forces in 128 randomly displaced supercells, with Born charges found by perturbation theory with r²SCAN.", "The strongest bonds set the cubic forces' share, which says little of a loosely held atom.", "The carriers' medians are weighted by the heat that each mode carries, and that of the free path needn't be the product of the other two. These medians follow whichever modes still carry the heat, so more scattering can raise them.", "The carriers' speed along a direction is only its part that way, and the figures that name no direction are of the mean.", "Branches are counted from the lowest at each wavevector.", "The phonons' mesh has 1,014 wavevectors, and a listed mode's share of the heat is that of all its equivalent wavevectors together. The modes nearest Γ also stand for the longer waves that the mesh misses, so their shares, and those of the lowest frequencies, depend on the mesh. The four-phonon rates are sampled at random, so the lifetime and share of a mode that is scattered mostly that way can be far off.", "Tunnelling between branches is in the conductivity, and is left out of the shares of the heat and of the medians.", "The grains' walls are taken to scatter every phonon. The values by axis within one grain have the bulk crystal's tunnelling.", "An element's sites are numbered in the order in which the structure lists them.", "Wavevectors q are in the reciprocal axes of the conventional cell.", "The values leave out spin–orbit coupling.", "The remaining notes are on the crystal's structure and ground state.", "The gap in r²SCAN+rVV10 is typically 20 to 30% too narrow, by our tests.", "With spin–orbit coupling a gap in r²SCAN+rVV10 is usually too narrow, so it needn't be nearer the real one than the gap without."], "structure": {"cell": {"a": 4.074, "c": 29.612}, "sites": [["Cd", "2a", 0, 0, 0], ["Be", "4e", 0, 0, 0.2033], ["Be", "4e", 0, 0, 0.3905], ["Te", "2c", 0, 0.5, 0.25], ["Te", "4f", 0, 0.5, 0.0637], ["Te", "4f", 0, 0.5, 0.6565]], "relaxed_in": "r²SCAN+rVV10", "starting_structure": "a calculated one, made by putting other elements into a structure from the Materials Project or the Crystallography Open Database and relaxing it with the learned potential PET-OMat"}, "values": {"conductivity_W_per_m_K": 4.9, "conductivity_by_axis_W_per_m_K": {"a": 6.1, "b": 6.1, "c": 2.4}, "isotopically_pure_conductivity_W_per_m_K": 5.1, "conductivity_in_100_nm_grains_W_per_m_K": 3.4, "conductivity_by_axis_within_one_100_nm_grain_W_per_m_K": {"a": 4.5, "b": 4.5, "c": 1.1}, "frequency_below_which_heat_is_carried_in_100_nm_grains_cm-1": {"50%": 79, "90%": 122}, "percent_of_heat_by_the_lowest_three_branches_in_100_nm_grains": 25, "lattice_thermal_diffusivity_mm2_per_s": 3.0, "isochoric_heat_capacity_MJ_per_m3_K": 1.62, "heat_carriers": {"median_free_path_nm": 22, "median_speed_km_per_s": 1.8, "median_lifetime_ps": 13, "percent_of_heat_capacity_that_carries_half_the_heat": 3.7}, "heat_carriers_along_the_best_direction": {"median_speed_km_per_s": 1.4, "median_lifetime_ps": 12, "percent_of_heat_capacity_that_carries_half_the_heat": 3.0}, "heat_carriers_along_the_worst_direction": {"median_speed_km_per_s": 1.9, "median_lifetime_ps": 69, "percent_of_heat_capacity_that_carries_half_the_heat": 0.09}, "frequency_below_which_heat_is_carried_cm-1": {"50%": 67, "90%": 115}, "percent_of_heat_by_frequency_cm-1": {"0 to 20": 15, "20 to 40": 19, "40 to 60": 13, "60 to 80": 15, "80 to 100": 19, "100 to 120": 10, "120 to 140": 5, "over 140": 3}, "percent_of_heat_by_branch": {"1": 15, "2": 16, "3": 10, "4": 9, "5": 9, "6": 7, "7 to 30": 34}, "modes_that_carry_the_most_heat": [{"branch": 2, "at": "q = (1/13, 0, 1/3)", "equivalent_wavevectors": 8, "frequency_cm-1": 17, "speed_km_per_s": 2.3, "lifetime_ps": 120, "percent_of_heat": 3.0}, {"branch": 1, "at": "q = (1/13, 0, 0)", "equivalent_wavevectors": 4, "frequency_cm-1": 12, "speed_km_per_s": 1.9, "lifetime_ps": 260, "percent_of_heat": 3.0}, {"branch": 1, "at": "q = (1/13, 0, 1/3)", "equivalent_wavevectors": 8, "frequency_cm-1": 16, "speed_km_per_s": 2.0, "lifetime_ps": 130, "percent_of_heat": 2.7}, {"branch": 3, "at": "q = (0, 0, 1/3)", "equivalent_wavevectors": 2, "frequency_cm-1": 16, "speed_km_per_s": 4.2, "lifetime_ps": 210, "percent_of_heat": 2.6}, {"branch": 3, "at": "q = (1/13, 0, 1/3)", "equivalent_wavevectors": 8, "frequency_cm-1": 33, "speed_km_per_s": 4.0, "lifetime_ps": 21, "percent_of_heat": 1.6}, {"branch": 1, "at": "q = (1/13, 1/13, 1/3)", "equivalent_wavevectors": 8, "frequency_cm-1": 22, "speed_km_per_s": 2.4, "lifetime_ps": 66, "percent_of_heat": 1.6}, {"branch": 2, "at": "q = (1/13, 0, 2/3)", "equivalent_wavevectors": 8, "frequency_cm-1": 22, "speed_km_per_s": 2.2, "lifetime_ps": 85, "percent_of_heat": 1.4}, {"branch": 2, "at": "q = (1/13, 0, 0)", "equivalent_wavevectors": 4, "frequency_cm-1": 17, "speed_km_per_s": 2.7, "lifetime_ps": 60, "percent_of_heat": 1.4}], "heat_capacity_weighted_anharmonic_linewidth_percent_of_frequency": 1.7, "cubic_forces_at_classical_thermal_displacements_percent_of_harmonic": 25, "four_phonon_percent_of_heat_carrying_phonons_scattering": 20, "tunnelling_percent_of_conductivity": 3}, "ground_state": {"method": "r²SCAN+rVV10", "program": "dft", "energy_above_hull_meV_per_atom": 34, "magnetic_order": "none"}, "notes_on_the_results": {"notes": ["The conductivity would be 29% higher without four-phonon scattering, and 3% lower in the relaxation-time approximation.", "Our own correction for the longest sound waves, which phono3py's mesh samples poorly, gives 7% of the conductivity.", "Tunnelling isn't calculated again for the mean values without four-phonon scattering, with one isotope of each element and in grains, but is held at 0.13 W/(m K).", "By the fitted force constants, the lowest optical mode at Γ is 39 cm⁻¹, moving the atoms mostly perpendicular to c, with 61% of its kinetic energy on Te (41% on Te2 and 14% on Te3) and 37% on Cd; and the lowest mode of the waves that double the cell, at the zone-boundary point q = (0, 0, 1), is 25 cm⁻¹, moving the atoms mostly perpendicular to c, with 74% of its kinetic energy on Te (31% on Te3 and 26% on Te2) and 21% on Cd. Under 40 cm⁻¹ the fit can be off by tens of cm⁻¹, and can hide a weak instability.", "A separate calculation of its harmonic spectrum, by frozen waves, found no imaginary mode at its own wavevectors."]}, "run_times": {"this_property": ["Drawing of randomly displaced supercells: 1 s on 4 vCPUs (AMD EPYC).", "r²SCAN+rVV10 single point, 130 runs: from 7 s (50 atoms, 4 k-points) to 30 s (40 atoms, 2×2×2 k-mesh) on 16 vCPUs, summing to 30 min.", "r²SCAN+rVV10 single point, 2 runs (30 atoms, 8 k-points): 21 s each on 4 vCPUs (AMD EPYC).", "r²SCAN DFPT permittivity and Born charges with their ground state (10 atoms, 81 k-points, further k-points of its own for the field's response): 41 s on 16 vCPUs (AMD EPYC).", "phono3py and FourPhonon, phonon Boltzmann transport with three-phonon scattering and randomly sampled four-phonon processes, after a fit of force constants to given forces (10 atoms, 1,014 three-phonon q-points): 5.0 min on 16 vCPUs (AMD EPYC).", "Together these used 9.5 vCPU-hours."]}}